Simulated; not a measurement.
{"formula": "CuHg2BS4", "space_group": "I-4", "property": "point defect", "of": {"defect": "N on S's site"}, "method": {"name": "DD-RSH-CAM supercell at one k-point, with the atoms held where r²SCAN left them after a search in PBEsol, and corrected for its size", "program": "VASP 6.6.1, with our DFT code for the band gap and the permittivities, and pydefect 0.10.1 for the correction", "known_error": "Four deep acceptors' levels were 0.4 to 1.2 eV deeper than measured."}, "notes": ["Those differ slightly, which adds to the error of any difference between the runs, and can by itself fail a check.", "Charges from +3 to −1 were calculated, in a supercell of 48 atoms whose images lie 10.1 Å apart. There, at one mean-value k-point, away from Γ, VASP relaxed 16 defect structures with PBEsol, and then, with r²SCAN, the best at each charge that the defect held. A relaxation stops, often at its first step in the second functional, once it is predicted to gain under 4 meV more in the first or 8 meV in the second, and that gain is counted. One that runs out of steps may have up to 50 meV left. The size correction (after Kumagai and Oba) uses a static permittivity of 17.2 to 19.8 by axis, from our DFT code's perturbation theory with r²SCAN. That functional gives this crystal a direct gap of only 0.44 eV, so the permittivity is a rough one, from a coarse k-mesh that avoids the points of high symmetry.", "Only the nearest neighbours are listed, so longer bonds may be left out.", "The remaining notes are on the crystal's structure and ground state.", "r²SCAN puts Cu's and Ag's filled d levels too high, so such a compound's gap is typically 0.6 to 1.1 eV too narrow, and can close."], "caution": "Some of these results are doubtful; see the notes after them.", "structure": {"cell": {"a": 5.493, "c": 10.195}, "sites": [["Cu", "2a", 0, 0, 0], ["Hg", "2b", 0, 0, 0.5], ["Hg", "2c", 0, 0.5, 0.25], ["B", "2d", 0, 0.5, 0.75], ["S", "8g", 0.1786, 0.2794, 0.8638]], "relaxed_in": "r²SCAN", "starting_structure": "a calculated one from the Alexandria database"}, "values": {"host_band_gap_eV": 1.5, "stable_charges": null, "transition_levels": [{"charges": "+2/0", "above_valence_band_eV": null, "below_conduction_band_eV": null}, {"charges": "0/-1", "above_valence_band_eV": 1.13, "below_conduction_band_eV": 0.37}]}, "ground_state": {"method": "r²SCAN", "program": "our DFT code", "energy_above_hull_meV_per_atom": 34, "magnetic_order": "none"}, "notes_on_the_results": {"notes": ["VASP then ran DD-RSH-CAM on four of the defect's structures and on the perfect cell, with the atoms held. Those are the states that were stable in r²SCAN or might become so, and the hybrid hasn't tested any other charge. The valence-band top is the perfect cell's highest level, moved by r²SCAN's step from its k-point to the true top, and the gap of 1.5 eV is DD-RSH-CAM's by our DFT code. These values leave out spin–orbit coupling, which hardly changes the ground state's gap. DD-RSH-CAM's share of exact exchange falls from 100% at short range to 10% at long range, which is the inverse of the crystal's electronic permittivity, and is half way between at 0.4 Å. In our tests DD-RSH-CAM gives Cu₂O its measured gap, but makes those of CuCl, CuBr and CuI 0.5 to 0.8 eV too wide.", "At a charge of +1 it was run only without spin, between two states that have spin. So a lower state there may have been missed, and the level that skips it isn't settled.", "As the Fermi level rises through the gap, the defect's charge seems to go from +2 to 0, then −1. (+2/0) isn't settled, and came out 0.36 eV above the valence-band top and 1.14 eV below the conduction-band bottom. It takes more than one electron at once (negative U), and there the charge +1 lies 0.12 eV higher. (0/−1) lies 1.13 eV above the valence-band top and 0.37 eV below the conduction-band bottom.", "Counting from the valence-band top, the study from r²SCAN's energies, in HSE06's gap of 1.3 eV, has (+1/−1) at 0.35 eV. That puts (+1/−1) 0.91 eV below HSE06's conduction-band bottom.", "At a charge of −1, it has 1 B at 1.45 Å, 1 Cu at 1.94 Å and 2 Hg at 2.24 to 2.31 Å, where S had 1 B at 1.94 Å, 1 Cu at 2.29 Å and 2 Hg at 2.55 to 2.61 Å. At a charge of 0, with one unpaired electron and 83% of the atoms' spin on one Cu, it has 1 B at 1.45 Å, 1 Cu at 1.93 Å and 2 Hg at 2.28 to 2.33 Å, where S had 1 B at 1.94 Å, 1 Cu at 2.29 Å and 2 Hg at 2.55 to 2.61 Å. At a charge of +2, with one unpaired electron and 77% of the atoms' spin on one Cu, it has 1 B at 1.49 Å, 1 S at 1.76 Å, 1 Cu at 1.99 Å and 1 Hg at 2.39 Å, where S had 1 B at 1.94 Å, 1 Cu at 2.29 Å and 2 Hg at 2.55 to 2.61 Å (of which 1 Hg is now 3.87 Å away), and lies 0.9 Å off the site.", "At a charge of +1, DD-RSH-CAM leaves a force of 1.1 eV/Å, net of any in the perfect cell, on an atom of a localised state that misses being stable by 0.12 eV, so that state might gain up to some tenths of an eV by relaxing."]}, "run_times": {"this_property": ["Our DFT code, r²SCAN DFPT permittivity and Born charges with their ground state (8 atoms, 245 k-points, further k-points of its own for the field's response): 92 s on 16 vCPUs (AMD EPYC).", "Our DFT code, RPA@r²SCAN dielectric matrix at one q-point with its ground state (8 atoms, 4 k-points, 642 empty bands, 150 eV screening cutoff): 8 s on 16 vCPUs (AMD EPYC).", "Our DFT code, DD-RSH-CAM single point (8 atoms, 5×5×5 k-mesh): 49 s on 16 vCPUs (AMD EPYC).", "Our DFT code, DD-RSH-CAM's screened stand-in single point with band energies (8 atoms, 5×5×5 k-mesh, bands at 2 k-points): 72 s on 16 vCPUs (AMD EPYC).", "Our DFT code, HSE06 single point with band energies (8 atoms, 5×5×5 k-mesh, bands at 2 k-points): 1.9 min on 16 vCPUs (Intel Xeon).", "Our DFT code, r²SCAN single point with band energies (8 atoms, 128 k-points, bands at 4 k-points): 4 s on 4 vCPUs (AMD EPYC 9R45).", "Our DFT code, r²SCAN DFPT permittivity and Born charges with their ground state (8 atoms, 4×4×4 k-mesh): 3.5 min on 4 vCPUs (AMD EPYC 9R14).", "Our DFT code, r²SCAN DFPT Γ-point phonons with their ground state (8 atoms, 4×4×4 k-mesh): 15 min on 4 vCPUs (AMD EPYC 9R45).", "pydefect, finite-size charge corrections, 19 runs: 2 s each on 4 vCPUs (Intel Xeon), summing to 38 s.", "Its runs, timed or not, include those on the perfect crystal, and the semilocal search for the defect's structures."]}}